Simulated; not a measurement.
{"film": "amorphous TiO₂", "gas": "O₂", "method": "Plane-wave PAW DFT in VASP 6.6.1, at Γ, in fixed periodic cells with one neutral molecule or atom of the gas. The learned potential PET-MAD-S 1.6, with D3, proposed the sites and paths, and chose the optimiser's steps. It knows no spin, so it was shown N₂ in place of O₂. The search can therefore miss places where O₂ takes an electron from the film or reacts with it. Any structure here was then relaxed on r²SCAN+rVV10's own forces, with a cutoff of 400 eV and VASP's standard PAW datasets for most non-metals. Those settings also gave the vibrations, and leave multiple bonds such as N₂'s about 1% too long. Energies are single points at those structures, with more accurate datasets and a cutoff of 600 eV, in r²SCAN+rVV10, rev-vdW-DF2, PBE0-D3(BJ) and r²SCAN. The last lacks long-range dispersion, and any of them may prefer another site or path than the first's. O₂ is held in its triplet. Energies have no zero-point or thermal term, unless they say so.", "cells": "The film is modelled by 6 periodic cells, with no surface, which were chosen from 8 for a low energy and a wide gap. First the learned potential PET-MAD-S 1.6 quenched them from the melt at a median of about 50 K/ps, with springs to keep hot anions from pairing. r²SCAN, in an earlier build of our DFT code, then aged each by keeping whichever of over 100 local disturbances lowered it, and r²SCAN+rVV10 relaxed it to zero stress. This case tried 5 of them, with their atoms relaxed again in VASP.", "check_against_measurements": "This case has no verdict of its own. r²SCAN+rVV10's medians, with zero-point energy, were compared with measurements by marks that were set beforehand. For He, Ne, H₂, O₂, Ar and N₂ in plain, melt-quenched amorphous SiO₂ they're 0.07 eV from silica glass's heats of solution on average, and five bind too strongly. That passes the mark of 0.1 eV, but is 64% of their mean size, so it shows little more than that they're small. SiO₂ of ordinary density that was built by bond switching does the same.", "known_errors": "These are in r²SCAN+rVV10, with percentages of the values' mean size. A case's cells scatter by 0.12 eV (33%) on average, as a standard deviation, so a median of five is itself rough. In cells of 22 films, nearly all of light elements, eight k-points, relaxing at the final settings, or single points in a second code (our DFT code) each moved the value by at most 0.006 eV (under 2%) on average, as did eight copies of the cell with one molecule, in the learned potential. A harder search from another seed found a site more than 0.05 eV lower in 1 of 30 cells, by 0.38 eV (57% of that one).", "film_alone": {"atoms_in_a_cell": {"O": 72, "Ti": 36}, "density_g_per_cm3": 3.84, "median_gap_at_Γ_eV": {"r²SCAN+rVV10": 3.0, "rev-vdW-DF2": 2.62, "PBE0-D3(BJ)": 4.96, "r²SCAN": 2.99}}, "definitions": "A cell's energy of solution is that of moving one molecule or atom from the vacuum to the lowest site found in that cell, and is negative where it binds. The gas has to stay whole, with no new covalent bond, though it may bind to a metal's ion, and H₂O, NH₃, HF and H₂ to any cation. The potential relaxed it from dozens of starts in each cell, and r²SCAN+rVV10 from the lowest few of those. A real film also has rare sites that cells so small lack, which could hold the first of a gas more tightly. The gas's vibrations are harmonic, with the film held. One whose force constant is negative or under 0.05 eV/Å² is listed as soft, and is raised to that wherever it's used. The film's strain energy is that of its atoms as they stand, with the gas taken away, minus the relaxed film's. Two of the film's atoms count as bonded up to 0.33 Å beyond their covalent radii's sum, but not a metal to a metal, Si or Ge, nor two cations that only share an edge. A bond is listed as broken or made only if their distance also changes by more than 0.5 Å.", "cells_with_a_value": 5, "free_gas_in_r²SCAN+rVV10": {"bonds_Å": [1.224], "wavenumbers_per_cm": [1640]}, "median_energy_of_solution_eV": {"r²SCAN+rVV10": 0.76, "rev-vdW-DF2": 0.94, "PBE0-D3(BJ)": 0.97, "r²SCAN": 1.1}, "methods_with_dispersion_agree": {"on_the_sign": true, "spread_eV": 0.21, "as_a_percent_of_r²SCAN+rVV10's": 28}, "r²SCAN+rVV10's_median_with_the_gas's_zero-point_energy_eV": 0.81, "by_cell": {"cell 1": {"energy_above_the_free_gas_eV": {"r²SCAN+rVV10": 0.5, "rev-vdW-DF2": 0.73, "PBE0-D3(BJ)": 0.69, "r²SCAN": 0.84}, "r²SCAN+rVV10": {"zero-point_energy_above_the_free_gas's_eV": 0.05, "gas's_wavenumbers_per_cm": [90, 130, 150, 210, 290, 1630], "gas's_bonds_Å": [1.221], "nearest_contacts_Å": "O···O 2.44, O···O 2.51, O···O 2.68, O···Ti 2.71, O···O 2.73, O···O 2.74", "gas's_Bader_charge": -0.04, "gas's_share_of_its_free_spin": 0.97, "from_its_centre_to_the_untouched_film's_nearest_atom_Å": 1.81, "film's_largest_move_Å": "O 0.95", "film's_strain_energy_eV": 0.43, "film's_bonds_changed": {"broken": {"Ti–O": 2}, "made": {"Ti–O": 2}}, "gas's_atoms_from_its_centre_Å": "O -0.14 -0.58 -0.11; O 0.14 0.58 0.11", "film's_atoms_within_4_Å_of_that_centre": "O -0.27 0.15 -2.43; O 0.98 -1.00 2.09; O -1.72 -0.46 2.05; O -2.51 1.37 0.22; Ti -0.21 -1.60 -2.62; O 2.28 2.25 -0.18; O -0.79 -2.90 1.20; O 1.50 1.59 2.45; Ti 0.05 -0.06 3.29; O -0.35 -3.05 -1.34; O -0.06 3.27 0.96; O 2.43 -2.41 0.12; Ti 2.60 -1.67 1.77; O 1.65 -2.04 -2.44; O 3.21 0.21 -1.57; Ti -1.22 1.56 -3.01; O -1.16 2.97 -1.70; Ti -2.70 1.16 2.14; O -0.95 1.62 3.34; Ti -1.98 3.30 -0.06; O -2.91 0.89 -2.38; Ti 1.55 -3.45 -1.01; O 3.56 -0.04 1.65; Ti 3.27 1.74 1.43"}}, "cell 2": {"energy_above_the_free_gas_eV": {"r²SCAN+rVV10": 0.05, "rev-vdW-DF2": 0.22, "PBE0-D3(BJ)": 0.21, "r²SCAN": 0.38}, "r²SCAN+rVV10": {"zero-point_energy_above_the_free_gas's_eV": 0.05, "gas's_wavenumbers_per_cm": [70, 160, 170, 180, 190, 1610], "gas's_bonds_Å": [1.225], "nearest_contacts_Å": "O···O 2.69, O···O 2.73, O···O 2.74, O···O 2.75, O···O 2.77, O···O 2.79", "gas's_Bader_charge": -0.05, "gas's_share_of_its_free_spin": 0.98, "from_its_centre_to_the_untouched_film's_nearest_atom_Å": 2.49, "film's_largest_move_Å": "O 0.19", "film's_strain_energy_eV": 0.1, "film's_bonds_changed": "none", "gas's_atoms_from_its_centre_Å": "O 0.14 -0.56 0.20; O -0.14 0.56 -0.20", "film's_atoms_within_4_Å_of_that_centre": "O -1.43 0.43 2.20; O 2.54 -0.06 -1.03; O -2.39 -1.20 -0.76; O 2.08 1.23 1.60; O -0.89 0.17 -2.81; O 0.19 -2.25 -2.08; O 1.35 2.80 -0.18; Ti -1.55 -1.47 -2.32; O 1.24 -1.04 2.72; Ti 2.79 1.58 -0.23; Ti -0.45 -0.75 3.24; Ti -2.58 -2.03 0.83; O -1.02 -3.25 0.21; O -2.20 2.75 0.51; O -1.58 -2.10 2.47; Ti -2.06 2.07 2.20; O -0.29 2.93 2.44; Ti 1.46 3.09 1.91; Ti 2.73 0.02 2.83; Ti 1.96 -1.87 -2.89"}}, "cell 3": {"energy_above_the_free_gas_eV": {"r²SCAN+rVV10": 0.88, "rev-vdW-DF2": 0.98, "PBE0-D3(BJ)": 1.25, "r²SCAN": 1.25}, "r²SCAN+rVV10": {"zero-point_energy_above_the_free_gas's_eV": 0.06, "gas's_wavenumbers_per_cm": [130, 150, 210, 250, 270, 1590], "gas's_bonds_Å": [1.224], "nearest_contacts_Å": "O···O 2.48, O···O 2.50, O···O 2.50, O···O 2.50, O···O 2.56, O···O 2.56", "gas's_Bader_charge": -0.12, "gas's_share_of_its_free_spin": 0.93, "from_its_centre_to_the_untouched_film's_nearest_atom_Å": 2.29, "film's_largest_move_Å": "Ti 0.44", "film's_strain_energy_eV": 0.42, "part_of_that_which_stays_once_the_film_is_relaxed_without_the_gas_eV": 0.07, "film's_bonds_changed": {"made": {"Ti–O": 2}}, "gas's_atoms_from_its_centre_Å": "O 0.16 -0.38 0.46; O -0.16 0.38 -0.46", "film's_atoms_within_4_Å_of_that_centre": "O 0.16 1.78 1.73; O 1.88 -0.36 -1.81; O -0.88 -2.49 -0.41; O -1.07 -0.78 -2.46; O -2.19 1.81 -0.20; O 2.67 1.11 0.13; O 0.75 2.90 -0.66; Ti 2.11 1.06 1.97; Ti -0.67 2.98 0.51; Ti -2.26 0.84 -1.99; O 0.23 -2.34 2.11; O 2.63 -0.80 1.59; Ti 3.12 -0.80 -0.33; Ti 0.75 -1.40 -2.83; O -2.43 -1.20 1.87; O -3.12 -0.68 -0.96; Ti -1.41 -2.79 1.38; O 2.33 -2.50 -0.21; O -1.05 2.03 -2.61; O 1.04 0.32 3.35; Ti -2.24 -2.32 -1.50; Ti 1.94 -2.67 1.75; O -2.45 1.35 2.53; Ti 2.60 2.47 -1.22; Ti -0.61 1.55 3.45; O 0.85 -3.06 -2.34"}}, "cell 4": {"energy_above_the_free_gas_eV": {"r²SCAN+rVV10": 0.76, "rev-vdW-DF2": 0.94, "PBE0-D3(BJ)": 0.97, "r²SCAN": 1.1}, "r²SCAN+rVV10": {"zero-point_energy_above_the_free_gas's_eV": 0.05, "gas's_wavenumbers_per_cm": [80, 100, 150, 250, 340, 1600], "gas's_bonds_Å": [1.223], "nearest_contacts_Å": "O···O 2.34, O···O 2.37, O···O 2.66, O···O 2.75, O···O 2.80, O···O 2.80", "gas's_Bader_charge": -0.06, "gas's_share_of_its_free_spin": 0.95, "from_its_centre_to_the_untouched_film's_nearest_atom_Å": 2.0, "film's_largest_move_Å": "O 0.46", "film's_strain_energy_eV": 0.45, "film's_bonds_changed": "none", "gas's_atoms_from_its_centre_Å": "O -0.03 0.47 0.39; O 0.03 -0.47 -0.39", "film's_atoms_within_4_Å_of_that_centre": "O 2.22 0.08 0.89; O -2.38 0.24 0.18; O 1.53 1.91 -1.37; O -1.64 0.17 -2.53; Ti -2.62 -0.80 -1.30; O 0.39 -2.98 0.42; Ti 2.61 1.61 -0.04; O 1.02 -1.45 2.58; Ti -2.43 2.02 0.47; O 1.46 -0.64 -2.80; O -1.66 2.60 -1.04; O -2.03 -2.50 -1.02; O -1.72 -0.19 2.92; Ti 2.72 -1.46 1.57; O -0.97 3.06 1.58; Ti -0.15 -0.39 -3.59; Ti -0.01 -0.27 3.63; O 1.93 3.02 1.09; O -1.65 -2.84 1.82; O 0.28 1.51 3.45; O 3.03 -2.28 -0.20"}}, "cell 5": {"energy_above_the_free_gas_eV": {"r²SCAN+rVV10": 0.81, "rev-vdW-DF2": 0.98, "PBE0-D3(BJ)": 1.02, "r²SCAN": 1.17}, "r²SCAN+rVV10": {"zero-point_energy_above_the_free_gas's_eV": 0.06, "gas's_wavenumbers_per_cm": [130, 170, 200, 220, 260, 1600], "gas's_bonds_Å": [1.224], "nearest_contacts_Å": "O···O 2.39, O···O 2.45, O···O 2.51, O···O 2.51, O···O 2.56, O···Ti 2.67", "gas's_Bader_charge": -0.08, "gas's_share_of_its_free_spin": 0.94, "from_its_centre_to_the_untouched_film's_nearest_atom_Å": 1.99, "film's_largest_move_Å": "O 0.49", "film's_strain_energy_eV": 0.42, "film's_bonds_changed": "none", "gas's_atoms_from_its_centre_Å": "O 0.39 0.22 0.42; O -0.39 -0.22 -0.42", "film's_atoms_within_4_Å_of_that_centre": "O 0.96 -2.04 0.96; O -1.61 2.10 0.40; O 1.94 1.42 -1.23; O -1.78 0.46 2.04; O 0.18 0.44 -2.77; O 1.27 2.28 1.42; Ti -2.87 0.60 0.50; Ti -0.63 1.96 2.17; O -2.78 -0.94 -0.64; O 2.74 -1.25 -0.64; O 0.75 -2.12 -2.21; Ti 1.53 -2.71 -0.68; O -1.62 -2.22 1.79; Ti 0.22 -2.31 2.50; O 0.54 0.93 3.25; Ti 0.80 2.07 -2.68; Ti 3.46 0.35 -1.24; Ti 2.26 2.97 0.02; O 2.99 0.26 2.24; Ti 0.12 -1.18 -3.59; O -3.22 1.54 -1.40; Ti -2.94 -2.44 0.50; Ti -2.04 3.13 -1.17; O -0.98 2.78 -2.60; O -1.75 -1.30 -3.34"}}}, "run_times": ["r²SCAN+rVV10 relaxation and vibrations of the free gas, in VASP (2 atoms): 442 s on 16 vCPUs (AMD EPYC).", "single points in r²SCAN+rVV10, then rev-vdW-DF2, then r²SCAN, then PBE0-D3(BJ), in VASP, 16 runs (2 to 110 atoms): 340 to 16,943 s each on 16 vCPUs (AMD EPYC, Intel Xeon).", "r²SCAN+rVV10 relaxation of the film alone, in VASP, 14 runs (108 atoms): 381 to 3,063 s each on 16 vCPUs (AMD EPYC, Intel Xeon).", "the search for sites and paths with the learned potential PET-MAD-S 1.6, 5 runs (110 atoms): 6,044 to 13,005 s each on 16 vCPUs (AMD EPYC).", "r²SCAN+rVV10 relaxation of the gas at a site, in VASP, 12 runs (110 atoms): 1,040 to 4,342 s each on 16 vCPUs (AMD EPYC, Intel Xeon).", "r²SCAN+rVV10 search for the saddle at a top, in VASP, 54 runs (110 atoms): 1,634 to 17,601 s each on 16 vCPUs (AMD EPYC, Intel Xeon).", "r²SCAN+rVV10 relaxations from both sides of the highest top, in VASP, 5 runs (110 atoms): 4,456 to 10,218 s each on 16 vCPUs (AMD EPYC, Intel Xeon).", "single points in r²SCAN+rVV10, in VASP, 10 runs (108 atoms): 549 to 827 s each on 16 vCPUs (AMD EPYC, Intel Xeon).", "r²SCAN+rVV10 vibrations of the gas in the held film, in VASP, 10 runs (110 atoms): 2,123 to 3,822 s each on 16 vCPUs (AMD EPYC, Intel Xeon)."]}